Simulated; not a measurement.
{"formula": "NaPH", "space_group": "P1", "property": "electric field gradients and quadrupole couplings", "method": {"name": "r²SCAN", "program": "dft", "known_error": "In our tests on 74 crystals, 83 quadrupole couplings of various elements lay typically 10% from the measured ones, and within 25% four times in five, though small ones can be far off."}, "notes": ["The gradients are for atoms at rest. Vzz is the tensor's principal value of largest size. A coupling is the size of eQVzz/h, for the isotope's tabulated quadrupole moment Q (Stone, IAEA, INDC(NDS)-0833, 2021). A site's number counts its element's sites in the structure's order.", "Our tests had no ²H.", "The remaining notes are on the crystal's structure and ground state.", "The gap in r²SCAN is typically 20 to 30% too narrow, by our tests."], "values": {"sites": {"Na1": {"Vzz_1e21_V_per_m2": -0.96, "asymmetry": 0.69, "Vzz_axis": "towards a neighbouring P", "isotope": "23Na", "quadrupole_coupling_size_MHz": 2.41, "highest_NQR_line_MHz": 1.3}, "Na2": {"Vzz_1e21_V_per_m2": 0.71, "asymmetry": 0.48, "Vzz_axis": "at 85° to the line to its nearest atom, an H", "isotope": "23Na", "quadrupole_coupling_size_MHz": 1.78, "highest_NQR_line_MHz": 0.921}, "P1": {"Vzz_1e21_V_per_m2": -12.5, "asymmetry": 0.71}, "P2": {"Vzz_1e21_V_per_m2": -12.7, "asymmetry": 0.74}, "H1": {"Vzz_1e21_V_per_m2": 1.51, "asymmetry": 0.14, "isotope": "2H", "quadrupole_coupling_size_MHz": 0.104, "highest_NQR_line_MHz": 0.082}, "H2": {"Vzz_1e21_V_per_m2": 1.63, "asymmetry": 0.15, "isotope": "2H", "quadrupole_coupling_size_MHz": 0.113, "highest_NQR_line_MHz": 0.089}}}, "structure": {"cell": {"a": 4.631, "b": 5.4, "c": 5.714, "alpha": 68.25, "beta": 66.81, "gamma": 66.01}, "sites": [["Na", "1a", 0, 0, 0], ["Na", "1a", 0.4212, 0.5416, 0.5888], ["P", "1a", 0.6328, 0.5541, 0.0361], ["P", "1a", 0.6988, 0.9108, 0.6957], ["H", "1a", 0.3245, 0.5259, 0.0554], ["H", "1a", 0.8571, 0.7818, 0.4778]], "relaxed_in": "r²SCAN", "starting_structure": "a calculated one from the Open Quantum Materials Database"}, "ground_state": {"method": "r²SCAN", "program": "dft", "energy_above_hull_meV_per_atom": 42, "magnetic_order": "none"}, "run_times": {"this_property": ["r²SCAN single point with electric field gradients (6 atoms, 336 k-points): 17 s on 4 vCPUs (Intel Xeon)."]}}